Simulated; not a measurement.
{"series": "The open step along [11-2] between (111) terraces, on the (375) faces of fluorite crystals", "what_changes": "the crystal", "about": "These values are gathered from the members' own records, and the series may have further members that aren't given here. A pair of members is compared in the methods that have both. The methods disagree on it if two put it in opposite orders, each by more than any stated margin, and it's otherwise too close to tell if one is within that margin. Signs are counted likewise. A percentage is null where the mean size is within the margin. Agreement between methods doesn't show that they're right.", "quantities": [{"quantity": "the step's energy, in meV/Å, with its lowest ending and the chemical potentials midway", "methods_and_checks": ["Single points in VASP on PBEsol's structures, each stretched to the method's own bulk lattice, at 0 K and with no reconstruction. The slabs are about 18 Å thick, with 0.3 eV of smearing. The method missed our check against 13 measured step energies: r²SCAN+rVV10 was within 20% on Cu, Ag, Pt and Pb, but far off on TiN(111) and Nb(110). Its dipoles were 28% and 76% under two measured ones."], "members": [{"member": "CoSi₂", "r²SCAN+rVV10": 210.2, "PBEsol": 205.8, "RPBE": 182.7, "LDA": 217.3}, {"member": "NiSi₂", "r²SCAN+rVV10": 177.7, "PBEsol": 179.4, "RPBE": 136.5, "LDA": 186.6}], "agreement": {"margin": 3.0, "all methods": {"on_each_member's_sign": {"agree": 2, "disagree": 0}, "on_each_pair's_order": {"agree": 1, "disagree": 0}}, "PBEsol against r²SCAN+rVV10": {"on_each_member's_sign": {"agree": 2, "disagree": 0}, "on_each_pair's_order": {"agree": 1, "disagree": 0}, "mean_difference": -1.35, "mean_absolute_difference_as_percent_of_the_mean_size": 1.6, "mean_absolute_difference_in_changes_between_members_as_percent_of_their_mean_size": 18.8}, "RPBE against r²SCAN+rVV10": {"on_each_member's_sign": {"agree": 2, "disagree": 0}, "on_each_pair's_order": {"agree": 1, "disagree": 0}, "mean_difference": -34.3, "mean_absolute_difference_as_percent_of_the_mean_size": 17.7, "mean_absolute_difference_in_changes_between_members_as_percent_of_their_mean_size": 42.2}, "LDA against r²SCAN+rVV10": {"on_each_member's_sign": {"agree": 2, "disagree": 0}, "on_each_pair's_order": {"agree": 1, "disagree": 0}, "mean_difference": 8.0, "mean_absolute_difference_as_percent_of_the_mean_size": 4.1, "mean_absolute_difference_in_changes_between_members_as_percent_of_their_mean_size": 5.5}}}, {"quantity": "the step's dipole, in debye for each period, with its lowest ending and the chemical potentials midway", "methods_and_checks": ["Single points in VASP on PBEsol's structures, each stretched to the method's own bulk lattice, at 0 K and with no reconstruction. The slabs are about 18 Å thick, with 0.3 eV of smearing. The method missed our check against 13 measured step energies: r²SCAN+rVV10 was within 20% on Cu, Ag, Pt and Pb, but far off on TiN(111) and Nb(110). Its dipoles were 28% and 76% under two measured ones."], "members": [{"member": "CoSi₂", "r²SCAN+rVV10": 0.349, "PBEsol": 0.282, "RPBE": 0.275, "LDA": 0.272}, {"member": "NiSi₂", "r²SCAN+rVV10": -0.427, "PBEsol": -0.279, "RPBE": -0.345, "LDA": -0.288}], "agreement": {"margin": 0.02, "all methods": {"on_each_member's_sign": {"agree": 2, "disagree": 0}, "on_each_pair's_order": {"agree": 1, "disagree": 0}}, "PBEsol against r²SCAN+rVV10": {"on_each_member's_sign": {"agree": 2, "disagree": 0}, "on_each_pair's_order": {"agree": 1, "disagree": 0}, "mean_difference": 0.0405, "mean_absolute_difference_as_percent_of_the_mean_size": 27.7, "mean_absolute_difference_in_changes_between_members_as_percent_of_their_mean_size": 27.7}, "RPBE against r²SCAN+rVV10": {"on_each_member's_sign": {"agree": 2, "disagree": 0}, "on_each_pair's_order": {"agree": 1, "disagree": 0}, "mean_difference": 0.004, "mean_absolute_difference_as_percent_of_the_mean_size": 20.1, "mean_absolute_difference_in_changes_between_members_as_percent_of_their_mean_size": 20.1}, "LDA against r²SCAN+rVV10": {"on_each_member's_sign": {"agree": 2, "disagree": 0}, "on_each_pair's_order": {"agree": 1, "disagree": 0}, "mean_difference": 0.031, "mean_absolute_difference_as_percent_of_the_mean_size": 27.8, "mean_absolute_difference_in_changes_between_members_as_percent_of_their_mean_size": 27.8}}}]}